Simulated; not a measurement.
{"formula": "Ba2AgAu2", "space_group": "P4/mbm", "property": "Bader charges", "method": {"name": "r²SCAN, with Bader's analysis of the density", "program": "our DFT code", "known_error": "In our tests on over 100 crystals, our DFT code's and VASP's mean charges of an element differed by 0.01 e in the median, and by about 0.3 e at most, in perchlorates, where our DFT code's match a calculation with all the electrons."}, "notes": ["A Bader charge is not an oxidation state: in a salt it's usually smaller, and in an alloy it also counts how the atoms share the space.", "Our own script averages the atoms' charges, and gives any maximum of the density on a bond between two like atoms of a non-metal or metalloid to those atoms.", "Electrons between the atoms, as in an electride, count as an atom's unless the density has a maximum there.", "The values leave out spin–orbit coupling."], "values": {"mean_charges_e": {"Ba": 1.28, "Ag": -0.54, "Au": -1.02}, "mean_basin_volumes_Å3": {"Ba": 27.8, "Ag": 34.5, "Au": 32.7}}, "structure": {"cell": {"a": 8.4, "c": 4.406}, "sites": [["Ba", "4g", 0.1774, 0.6774, 0], ["Ag", "2b", 0, 0, 0.5], ["Au", "4h", 0.3774, 0.8774, 0.5]], "relaxed_in": "r²SCAN", "starting_structure": "a calculated one from the Alexandria database"}, "ground_state": {"method": "r²SCAN", "program": "our DFT code", "energy_above_hull_meV_per_atom": 57, "magnetic_order": "none"}, "notes_on_the_results": {"notes": ["The remaining notes are on the crystal's structure and ground state.", "Another structure of this formula, one from Alexandria in space group C2/m, lies 43 meV per atom below the crystal."]}, "run_times": {"this_property": ["Our DFT code, r²SCAN single point with Bader charges (10 atoms, 300 k-points): 53 s on 4 vCPUs (Intel Xeon)."]}}